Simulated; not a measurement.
{"formula": "InNb6S8", "space_group": "P-3", "property": "relaxed structure and formation energy", "method": {"name": "r²SCAN", "program": "dft", "known_error": "On compounds other than oxides and halides in our tests, it missed measured formation enthalpies by 0.06 eV per atom and volumes by 1.6% on average. Its competing phases and elements may have used any of our builds. Put on one zero, their energies agreed within 0.13 meV per atom in nine of ten, but about one magnetic run in fifty ended in another state."}, "notes": ["The hull is built from a list of measured and predicted phases of these elements, in the same method. Most of those were relaxed by a learned potential and then loosely by DFT, which in a few left the potential's cell as it was.", "In our tests the cohesive energies of 22 transition metals missed by 0.4 eV per atom on average, and a compound carries its elements' errors in proportion.", "The states at the Fermi level are averaged over about 0.1 eV.", "A label such as S1 counts that element's sites, in the structure's order.", "The formation energy is relative to tetragonal In, bcc Nb and orthorhombic S₈."], "values": {"formation_energy_eV_per_atom": -1.222, "energy_above_hull_meV_per_atom": 0, "cohesive_energy_eV_per_atom": 5.53, "band_gap_eV": 0.0, "states_at_fermi_level_per_eV_per_atom": 0.19, "unenhanced_sommerfeld_coefficient_mJ_per_K2_per_mol_of_atoms": 0.46, "density_g_per_cm3": 5.6, "volume_Å3_per_atom": 18.34, "magnetic_order": "none", "dimensions_of_bonding": 3, "is_polar": false, "nearest_neighbours_Å": {"Nb–S": 2.46, "In–S": 3.23}, "neighbours": {"In": "6 S at 3.23 Å and 2 In at 3.37 Å", "Nb": "6 S at 2.46 to 2.68 Å and 6 Nb (2 at 2.83, 2 at 3.37 and 2 at 3.46 Å) [NbS₆ octahedron, angles 79 to 110°]", "S1": "6 Nb at 2.61 Å", "S2": "4 Nb at 2.46 to 2.68 Å and 1 In at 3.23 Å"}, "lowest_mixture_of_other_formulas": [{"formula": "InNb9S12", "space_group": "R-3", "share_of_atoms": 0.978, "formation_energy_eV_per_atom": -1.25, "structure_is_by_analogy": true}, {"formula": "In", "share_of_atoms": 0.022}], "energy_above_that_mixture_meV_per_atom": 0}, "structure": {"cell": {"a": 9.716, "c": 3.366}, "sites": [["In", "1a", 0, 0, 0], ["Nb", "6g", 0.1093, 0.4857, 0.2493], ["S", "2d", "1/3", "2/3", 0.7495], ["S", "6g", 0.0587, 0.713, 0.2515]], "relaxed_in": "r²SCAN", "before_relaxation": {"source": "a guess, made by putting other elements into another crystal's structure, and relaxing or resizing it with learned potentials", "space_group": "P3", "cell": {"a": 9.743, "c": 3.363}, "sites": [["In", "1a", 0, 0, 0], ["Nb", "3d", 0.1099, 0.4859, 0.8601], ["Nb", "3d", 0.4871, 0.3773, 0.3586], ["S", "1b", "1/3", "2/3", 0.36], ["S", "1c", "2/3", "1/3", 0.8592], ["S", "3d", 0.0602, 0.7129, 0.8582], ["S", "3d", 0.3463, 0.0606, 0.3606]]}}, "notes_on_the_results": {"notes": ["DFT reaches this structure both by itself and after a learned potential has taken the relaxation's first steps. No distortion of lower symmetry was looked for, except any that an order of spins or orbitals brings, so the crystal may be unstable against one.", "The crystal's relaxation began in space group P3 with 15 atoms in the primitive cell, and ended within 0.03 Å of the higher symmetry of space group P-3.", "Through its 6 S, In shares edges with 6 Nb, and corners with 12 Nb. Through its 6 S, Nb shares faces with 2 Nb, edges with 1 In and 4 Nb, and corners with 2 In and 8 Nb (Nb–S–Nb 127 to 135°).", "No other structure of this formula was found to lie lower.", "No lower state came from starting with parallel spins."]}, "run_times": {"relaxation_and_ground_state": ["The learned potential PET-MAD, first guess at the structure, which DFT may not use (15 atoms): 14 s on 4 vCPUs (AMD EPYC).", "r²SCAN single point, 3 runs (15 atoms): from 17 s (144 k-points, light settings) to 23 s (45 k-points, spin-polarised) on 4 vCPUs (AMD EPYC), summing to 59 s.", "r²SCAN single point, 2 runs (15 atoms, 144 k-points, spin-polarised, light settings): 12 to 15 s each on 16 vCPUs (AMD EPYC).", "r²SCAN relaxation, 4 runs (15 atoms): from 11 s (81 k-points, 7 steps) to 33 s (375 k-points, 5 steps) on 16 vCPUs (AMD EPYC), summing to 88 s.", "r²SCAN single point with band energies (15 atoms, 192 k-points, bands at 146 k-points): 25 s on 16 vCPUs (AMD EPYC).", "Together these used 42 vCPU-minutes."]}}